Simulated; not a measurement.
{"formula": "V6MnFe", "space_group": "P4/mmm", "property": "orbital make-up of the electronic states", "method": {"name": "r²SCAN, with Löwdin's projections of the states", "program": "our DFT code", "known_error": "In our tests on 61 crystals, our DFT code and VASP agreed within 0.05 eV on a centre and 1 point on a share nine times in ten, but another choice of orbitals often changes a share by 10 to 60% of itself, and typically moves a centre by 0.1 eV, or by 0.3 for an early metal's d and 0.7 for a metal's p."}, "notes": ["Our DFT code projects the states on free atoms' orbitals, made orthogonal by Löwdin's method, and our own script averages over energy, so counts and shares are approximate.", "A shell's centre is the mean energy of the middle 80% of its filled states, over all its element's atoms, and its marks are the means around their 10% and 90% points. Its count includes its share of the bonds, so a formally empty shell has one too.", "Energies are from the Fermi level, and states are counted down to −12 eV, or −17 for V 3d. A shell may have gaps between its marks, so its centre is a mean and needn't be a level. Weight in a distant band can pull a mark far out, and the centre too.", "Densities of states are of both spins, and are converged to about 5%, except beside narrow peaks and in dips. Those at the Fermi level are averaged over about 0.1 eV, so beside a steep edge they take in its tail.", "The rest of the states lies in shells that aren't named, such as most elements' outer s, or in no orbital, as between the atoms. Most metals' empty p shells aren't projected on, so their neighbours' counts and shares take in part of that weight.", "The remaining notes are on the crystal's structure and ground state.", "r²SCAN puts the magnetic metals Cr, Fe and Co too low in energy beside many of their compounds, so one that has been made can seem unstable, most of all where that element is among its competing phases.", "r²SCAN can give a metal moments that are too large, or that the real one lacks, and can choose the wrong order."], "structure": {"cell": {"a": 4.157, "c": 5.88}, "sites": [["V", "1a", 0, 0, 0], ["V", "1d", 0.5, 0.5, 0.5], ["V", "4i", 0, 0.5, 0.2506], ["Mn", "1b", 0, 0, 0.5], ["Fe", "1c", 0.5, 0.5, 0]], "relaxed_in": "r²SCAN", "starting_structure": "a calculated one from the Open Quantum Materials Database"}, "values": {"filled_shells": {"V 3d": {"electrons_per_atom": 4.0, "centre_eV": -1.52, "lower_mark_eV": -3.3, "upper_mark_eV": -0.3}, "Mn 3d": {"electrons_per_atom": 5.9, "centre_eV": -1.98, "lower_mark_eV": -3.2, "upper_mark_eV": -0.6}, "Fe 3d": {"electrons_per_atom": 6.8, "centre_eV": -2.36, "lower_mark_eV": -3.5, "upper_mark_eV": -0.8}}, "states_at_the_fermi_level_per_eV_per_atom": 0.78, "mean_states_per_eV_per_atom_in_ranges_from_the_fermi_level": {"−1.5 to 0 eV": 1.6, "−0.3 to 0 eV": 1.26, "0 to 0.3 eV": 0.66, "0 to 1.5 eV": 0.77}, "shares_at_the_fermi_level_percent": {"V 3d": 72, "Fe 3d": 7, "Mn 3d": 6, "the rest": 15}, "states_at_the_fermi_level_per_eV_per_atom_of_its_element": {"V 3d": 0.75, "Mn 3d": 0.37, "Fe 3d": 0.42}}, "ground_state": {"method": "r²SCAN", "program": "our DFT code", "energy_above_hull_meV_per_atom": 32, "magnetic_order": "ferrimagnetic"}, "notes_on_the_results": {"notes": ["Within 1.5 eV of the Fermi level the density of states, per eV and atom and averaged over about 0.1 eV, is highest (2.05) at −0.90 eV. It stays above half of that from −1.68 to −0.08 eV, which reaches beyond those 1.5 eV. Within 1.5 eV of the Fermi level it is lowest (0.39) at +0.45 eV."]}, "run_times": {"this_property": ["Our DFT code, r²SCAN single point with density of states (8 atoms, 486 k-points, 2,816-point k-mesh for the density of states, spin-polarised): 32 s on 16 vCPUs (AMD EPYC)."]}}